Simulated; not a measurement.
{"formula": "Ce3Au3Sb4", "space_group": "I-43d", "property": "relaxed structure and formation energy", "method": {"name": "r²SCAN+rVV10", "program": "our DFT code", "known_error": "On compounds with a large volume per atom in our tests, it missed measured formation enthalpies by 0.06 eV per atom and volumes by 1.7% on average. Its competing phases and elements may have used any of our builds. Put on one zero, their energies agreed within 0.13 meV per atom in nine of ten, but about one magnetic run in fifty ended in another state."}, "notes": ["A learned potential took the relaxation's first steps, and DFT finished it. No distortion of lower symmetry was looked for, except any that an order of spins or orbitals brings, so the crystal may be unstable against one.", "The values with spin–orbit coupling rest on a further run, with no atom moved and the spins started along c. All the others leave it out. In our tests on six compounds, our DFT code and VASP differed by 0.01 eV per atom on average in the coupling's effect on the formation energy.", "The hull is built from a list of measured and predicted phases of these elements, in the same method. Most of those were relaxed by a learned potential and then loosely by DFT, which in a few left the potential's cell as it was.", "In our tests the cohesive energies of 22 transition metals missed by 0.4 eV per atom on average, and a compound carries its elements' errors in proportion.", "The formation energy is relative to fcc Ce, fcc Au and rhombohedral Sb.", "Our list of phases has no other structure of this formula, so none was compared.", "r²SCAN leaves the 4f electron of trivalent Ce at the Fermi level, which can make an insulator a metal. A partly filled 4f shell has several states in r²SCAN, and a calculation can end in one that is up to 0.1 eV per atom above the lowest.", "In our tests on intermetallic compounds and pnictides of trivalent Ce, HSE06 narrowed the gap in over a third, and widened it in most others. So the gap in r²SCAN+rVV10 can be too wide as well as too narrow.", "r²SCAN+rVV10 can choose the wrong magnetic order, or give one to a crystal that really has none.", "The moment on Ce is the spin alone, without the orbital moment, which opposes the spin and is usually larger."], "caution": "Some of these results are doubtful; see the notes after them.", "values": {"formation_energy_eV_per_atom": -0.979, "energy_above_hull_meV_per_atom": 0, "cohesive_energy_eV_per_atom": 4.55, "band_gap_eV": 0.39, "gap_is_direct": false, "least_direct_gap_eV": 0.43, "density_g_per_cm3": 9.71, "volume_Å3_per_atom": 25.62, "magnetic_order": "ferrimagnetic", "kind_of_order_is_decided_in_this_method": false, "net_moment_μB_per_formula_unit": 1.0, "formation_energy_with_spin_orbit_eV_per_atom": -0.991, "band_gap_with_spin_orbit_eV": 0.35, "dimensions_of_bonding": 3, "is_polar": false, "nearest_neighbours_Å": {"Au–Sb": 2.83, "Ce–Au": 3.09}, "neighbours": {"Ce": "4 Au at 3.09 Å and 8 Sb (4 at 3.47 and 4 at 3.51 Å)", "Au": "4 Sb at 2.83 Å and 4 Ce at 3.09 Å", "Sb": "3 Au at 2.83 Å and 6 Ce (3 at 3.47 and 3 at 3.51 Å)"}, "shortest_distances_of_other_pairs_Å": {"Sb–Sb": 3.74}, "lowest_mixture_of_other_formulas": [{"formula": "CeAuSb", "space_group": "P6_3/mmc", "share_of_atoms": 0.6, "formation_energy_eV_per_atom": -1.008, "structure_is_from": "the Materials Project"}, {"formula": "CeAuSb2", "space_group": "P4/nmm", "share_of_atoms": 0.4, "formation_energy_eV_per_atom": -0.805, "structure_is_from": "the Materials Project"}], "energy_above_that_mixture_meV_per_atom": -53}, "measured": ["Measured: band gap 0.07 eV (polycrystal, optical reflectivity)."], "structure": {"cell": {"a": 10.081}, "sites": [["Ce", "12a", 0.375, 0, 0.25], ["Au", "12b", 0.875, 0, 0.25], ["Sb", "16c", 0.0854, 0.0854, 0.0854]], "relaxed_in": "r²SCAN+rVV10", "before_relaxation": {"source": "a calculated one from the Open Quantum Materials Database", "space_group": "I-43d", "cell": {"a": 10.181}, "sites": [["Ce", "12a", 0.375, 0, 0.25], ["Au", "12b", 0.875, 0, 0.25], ["Sb", "16c", 0.0865, 0.0865, 0.0865]]}}, "notes_on_the_results": {"notes": ["The relaxed crystal is itself among the listed phases, one built by analogy with a form of Sm₃Au₃Sb₄.", "The magnetic order is undecided, since the states that were compared may fill their orbitals differently.", "The band gap is indirect, from a point near k = (0.28, 0.28, 0) to Γ. At their nearest, the two edges' k-points lie 0.24 Å⁻¹ apart. Both edges of the gap belong to the majority spin. The least direct gap within one spin lies at Γ. Here k is in the reciprocal axes of the conventional cell.", "Spin–orbit coupling changes the gap by at most a third, and on average narrows the direct gaps by under a third of the least one, so the bands are taken not to be inverted by it. Its band edges weren't searched for again with spin–orbit coupling, so its gap with that may be too wide."]}, "run_times": {"relaxation_and_ground_state": ["Our DFT code, r²SCAN+rVV10 single point, 3 runs (20 atoms, spin-polarised): from 2.8 min (32 k-points, light settings) to 9.1 min (3×3×3 k-mesh) on 4 vCPUs (AMD EPYC), summing to 16 min.", "Our DFT code, r²SCAN+rVV10 single point, 7 runs (spin-polarised): from 2.2 min (20 atoms, 128 k-points) to 28 min (40 atoms, 16 k-points, light settings) on 16 vCPUs (AMD EPYC), summing to 49 min.", "Our DFT code, r²SCAN+rVV10 single point (20 atoms, 128 k-points, spin-polarised): 47 min on 32 vCPUs (AMD EPYC).", "Our DFT code, r²SCAN+rVV10 relaxation (20 atoms, 32 k-points, spin-polarised, 4 steps): 4.9 min on 16 vCPUs (AMD EPYC).", "Our DFT code, r²SCAN+rVV10 relaxation (20 atoms, 128 k-points, spin-polarised, 4 steps): 85 min on 32 vCPUs (AMD EPYC).", "Our DFT code, r²SCAN+rVV10 single point (20 atoms, 32 k-points, light settings): 17 s on 4 vCPUs (AMD EPYC).", "Our DFT code, r²SCAN+rVV10 single point, 2 runs (40 atoms, spin-polarised): 5.0 min (16 k-points, light settings) and 15 min (64 k-points) on 16 vCPUs (AMD EPYC).", "Our DFT code, r²SCAN+rVV10 single point, with its SCF unconverged (20 atoms, 128 k-points, spin-polarised): 20 min on 16 vCPUs (AMD EPYC).", "Our DFT code, r²SCAN+rVV10 relaxation, with its SCF unconverged (20 atoms, 128 k-points, spin-polarised): 25 min on 16 vCPUs (AMD EPYC).", "Our DFT code, r²SCAN+rVV10 single point with band energies, with its SCF unconverged, 6 runs (20 atoms, 128 k-points, spin-polarised): from 18 min (bands at 20 k-points) to 33 min (bands at 15 k-points) on 16 vCPUs (AMD EPYC), summing to 2.6 h.", "Our DFT code, r²SCAN+rVV10 single point with band energies, 3 runs (20 atoms, 128 k-points, spin-polarised): from 48 min (bands at 70 k-points) to 50 min (bands at 15 k-points) on 32 vCPUs (AMD EPYC), summing to 2.5 h.", "Our DFT code, r²SCAN+rVV10 single point with band energies (20 atoms, 3×3×3 k-mesh, bands at 16 k-points, spin-polarised): 30 min on 16 vCPUs (AMD EPYC).", "Our DFT code, r²SCAN+rVV10+SOC single point with band energies (20 atoms, 3×3×3 k-mesh, bands at 16 k-points): 12 min on 16 vCPUs (AMD EPYC).", "Together these used 235 vCPU-hours."]}}